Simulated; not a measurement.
{"formula": "Na2HfS3", "space_group": "C2/m", "property": "band gap", "method": {"name": "HSE06, without phonons or spin–orbit coupling, but for the values that name the coupling", "program": "dft", "known_error": "In our tests on 150 semiconductors to which it gave 1 to 4 eV, HSE06 missed the measured gap by 0.3 eV on average, and was up to about 1 eV too narrow in ionic ones."}, "notes": ["The change that spin–orbit coupling makes to the gap is from HSE06 made self-consistent with it.", "Coordinates of k are in the reciprocal axes of the conventional cell."], "values": {"band_gap_eV": 3.01, "gap_type": "indirect", "valence_top_at": "Γ", "conduction_bottom_at": "zone-boundary point k = (0, 1, 0)", "least_direct_gap_eV": 3.17, "least_direct_gap_at": "zone-boundary point k = (0, 1, 0)", "band_gap_with_spin_orbit_eV": 2.96, "least_direct_gap_with_spin_orbit_eV": 3.16}, "structure": {"cell": {"a": 6.617, "b": 11.471, "c": 6.925, "beta": 108.86}, "sites": [["Na", "2a", 0, 0, 0], ["Na", "2d", 0, 0.5, 0.5], ["Na", "4g", 0, 0.3425, 0], ["Hf", "4h", 0, 0.1682, 0.5], ["S", "4i", 0.2119, 0, 0.7204], ["S", "8j", 0.2439, 0.1814, 0.2788]], "relaxed_in": "r²SCAN", "starting_structure": "a calculated one, made by putting other elements into a structure from the Materials Project or the Crystallography Open Database and relaxing it with the learned potential PET-OMat"}, "ground_state": {"method": "r²SCAN", "program": "dft", "energy_above_hull_meV_per_atom": 0, "band_gap_eV": 2.46, "band_gap_with_spin_orbit_eV": 2.41, "magnetic_order": "none"}, "run_times": {"this_property": ["HSE06 single point with band energies, 2 runs (12 atoms): 7 s (3×3×3 k-mesh, bands at 1 k-point) and 9 s (36 k-points, bands at 4 k-points) on 16 vCPUs (AMD EPYC).", "HSE06+SOC single point with band energies (12 atoms, 3×3×3 k-mesh, bands at 1 k-point): 63 s on 16 vCPUs (AMD EPYC).", "Together these used 21 vCPU-minutes."]}}